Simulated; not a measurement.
{"formula": "SmIr2Ge2", "space_group": "P4/nmm", "property": "vacancy", "of": {"defect": "Sm vacancy", "charge": 0}, "method": {"name": "r²SCAN supercell, relaxed in a fixed cell", "program": "our DFT code", "known_error": "In 25 pure metals the vacancy's energy was 0.3 eV from the measured one on average and up to 1.1 eV off; no alloy or metallic compound was checked, and of magnetic compounds only two oxides, whose O vacancies were 0.3 and 0.9 eV too high."}, "notes": ["It is in a supercell of 50 atoms that repeats every 9.5 Å.", "The 4f electrons of Sm are held in the core, so their moments are left out, and their number can't change beside a vacancy.", "In the compound the chemical potential of Sm is at most its element's, and wherever it is lower, the vacancy costs less by as much.", "The values leave out spin–orbit coupling.", "The remaining notes are on the crystal's structure and ground state.", "Sm is calculated as trivalent, with its 4f electrons held in the core, so their moment and levels are left out. Its PAW file is pslibrary's, regenerated with an added f projector that was set by agreement with VASP.", "The ground state's values with spin–orbit coupling are our DFT code's without it, plus the changes that VASP finds in r²SCAN, since our DFT code can't add it with our PAW files that hold 4f electrons in the core."], "caution": "Some of these results are doubtful; see the notes after them.", "structure": {"origin_choice": 2, "cell": {"a": 4.233, "c": 10.055}, "sites": [["Sm", "2c", 0.25, 0.25, 0.2545], ["Ir", "2a", 0.75, 0.25, 0], ["Ir", "2c", 0.25, 0.25, 0.6277], ["Ge", "2b", 0.75, 0.25, 0.5], ["Ge", "2c", 0.25, 0.25, 0.8686]], "relaxed_in": "r²SCAN", "starting_structure": "a calculated one from the Materials Project"}, "values": {"formation_energy_with_its_atom_put_in_its_element_eV": 4.68, "the_same_with_no_atom_moved_eV": 4.74, "element_as": "rhombohedral Sm (space group R-3m)", "change_of_net_moment_without_4f_moments_muB": 0.0}, "ground_state": {"method": "r²SCAN", "program": "our DFT code", "energy_above_hull_meV_per_atom": 0, "magnetic_order_without_4f_moments": "none"}, "notes_on_the_results": {"notes": ["The energy with no atom moved is rough, since it adds the gain by relaxing as found on the relaxation's coarser k-points.", "Relaxing moves the nearest atoms: 9 Ir by under 0.01 Å on average; 8 Ge by 0.02 Å inwards.", "The final run's finer k-points raised the vacancy's energy by 0.08 eV, which is included. A learned potential (PET-OMat) gave DFT its first guess, and found no other low minimum by pushing the atoms around this vacancy."]}, "run_times": {"this_property": ["The learned potential PET-OMat, relaxations of a supercell with a vacancy (49 atoms, 1 defect position): 27 s on 16 vCPUs (AMD EPYC).", "Our DFT code, r²SCAN relaxation in a fixed cell, 2 runs (18 k-points): 51 s (50 atoms, 5 steps) and 58 s (49 atoms, 4 steps) on 16 vCPUs (AMD EPYC).", "Our DFT code, r²SCAN single point, 4 runs (49 atoms): from 33 s (18 k-points) to 5.7 min (180 k-points) on 16 vCPUs (AMD EPYC), summing to 9.7 min.", "Our DFT code, r²SCAN single point, 2 runs (10 atoms): 14 s (90 k-points) and 1.7 min (900 k-points) on 4 vCPUs (AMD EPYC).", "Together these used 3.3 vCPU-hours.", "Its runs, timed or not, include those on the perfect crystal, but not any shared ones behind its element's energy."]}}